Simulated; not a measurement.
{"title": "Ligand swap with a co-reactant, on α-cristobalite SiO₂(101) with 4.9 single silanols per nm²: first TaCl₅ binds at O–H and loses Cl as HCl; and in this step AlEt₃ monomer swaps Et for the grafted group's Cl", "sort": "ligand swap with a co-reactant", "process": "Steps of this sort occur in a co-reactant's half-cycle of atomic layer deposition. These molecules and this surface are one of many combinations that were calculated for comparison, and need not be a working process.", "equation": "O–TaCl₄* + AlEt₃ → O–TaEtCl₃* + AlEt₂Cl", "notation": "A star marks what is bound to the surface. The atoms before a grafted atom count the surface's hydrogens that its ligands have taken, and it may be bonded to more. Et is ethyl. AlEt₃ arrives as a monomer. Such compounds can form dimers or chains, and the energies leave out what it takes to part those.", "surface": "α-cristobalite SiO₂(101) with 4.9 single silanols per nm², carrying the product of O–H* + TaCl₅ → O–TaCl₄* + HCl. Its Ta atom is bonded to one O and one OH of the face's own", "molecules": ["TaCl₅, tantalum pentachloride", "AlEt₃, triethylaluminium"], "series": [{"series": "on α-cristobalite SiO₂(101) with 4.9 single silanols per nm²: first MCl₅ binds at O–H and loses Cl as HCl; and in this step AlEt₃ monomer swaps Et for the grafted group's Cl", "what_changes": "the central atom M", "here": "Ta"}, {"series": "on α-cristobalite SiO₂(101) with 4.9 single silanols per nm²: first TaL₅ binds at O–H and loses L as HL; and in this step AlEt₃ monomer swaps Et for the grafted group's L", "what_changes": "the ligand L", "here": "Cl"}, {"series": "on α-cristobalite SiO₂(101) with 4.9 single silanols per nm²: first TaCl₅ binds at O–H and loses Cl as HCl; and in this step a molecule swaps Et for the grafted group's Cl", "what_changes": "the molecule", "here": "AlEt₃ monomer"}], "method": {"slab": "The slab was cut from the bulk crystal, with two sheets of tetrahedra. Its lowest layers are held at the bulk's places, and their cut bonds are capped with H. Its top was annealed with the learned potential PET-MAD-S 1.6, and r²SCAN+rVV10 then chose among several forms. The cell has r²SCAN+rVV10's own lattice constants. For this record DFT relaxed all but the 40 held atoms of the slab's 116 (TaSi₃₂H₁₅O₆₄Cl₄), in a periodic cell of 12.86 by 12.86 Å at 99° (1.63 nm²) that is 27.5 Å high.", "dft": "Plane-wave PAW DFT in our DFT code, with a cutoff of 540 eV (around which the plane waves fade out), the Γ point alone, Gaussian smearing of 0.01 eV and a dipole correction. Each gas is one molecule in a box, at the same cutoff. Structures were converged on r²SCAN+rVV10's own forces, to 0.03 eV/Å unless a doubt says otherwise, by our optimiser, in which a learned potential only chooses the next point. Each energy is then a single point with a search for lower electronic states, magnetic ones included. The values in HSE06-D3(BJ), rev-vdW-DF2 and RPBE are such single points on r²SCAN+rVV10's structures, and not those methods' own minima or saddles. RPBE has no dispersion term, so can put a state that dispersion binds, as it does a large adsorbed molecule, far too high.", "search": "Paths were searched with the potential PET-MAD (PET-MAD-S 1.6, learned from r²SCAN without spin), with D3(BJ) added. From 4 choices of reacting atoms it relaxed 352 poses with the bonds half made, tried to climb from 48 of them to saddles, and drove the bonds from 20 other starts, and found 28 paths, repeats included. A second learned potential made 188 further searches for saddles and relaxed 200 poses of the adsorbed gas. 7 of the lowest paths were then tried in DFT. The record gives one that runs downhill from the gas if there is one, and otherwise the lowest, preferring those without side reactions. Each saddle has a negative curvature in DFT, and was followed down on both sides. A lower path, or another reaction altogether, may exist. Any barrier between the gas and the path's start wasn't searched for in DFT.", "clusters": "A value “on a cluster” is the slab's in HSE06-D3(BJ), plus the named method's less HSE06-D3(BJ)'s on C6H28AlCl4O4Si3Ta, which is cut from each structure around the reacting atoms, with H on its 10 cut bonds. A gas is its own cluster. Those runs are our DFT code's, all-electron and scalar-relativistic, with the functionals in x2c-TZVPPall with added diffuse functions, and with no counterpoise correction. Whatever the cluster leaves out, such as most of a molecule's binding by dispersion, stays the hybrid's. As a test of the cut, the change from r²SCAN+rVV10 to HSE06-D3(BJ) in the reaction energy differs by 0.03 eV between cluster and slab, or 10% of that value.", "zero_point_terms": "They are harmonic, from the vibrations of 14 atoms at and around the reacting bonds, with all the others held. Each is for r²SCAN+rVV10's own states, and needn't suit a method whose value is between others. None is given for a value whose free molecule isn't wholly among those atoms.", "warnings": "The optimiser's points go through the program's interface for dynamics, which can warn of a trajectory's energy whenever the search jumps to an unrelated structure. A real change of electronic state at a given structure shows against its single point, and is then listed as a doubt."}, "known_errors": ["This sort of step hasn't been checked against measurements. Where 17 of our saddles' energies from the gas were set against experiments, mostly for small molecules on silicon and metals, r²SCAN+rVV10 was off by 0.38 eV on average (70% of their mean size), and too low in 16. On the same structures the error was 0.30 eV (55%) in rev-vdW-DF2, 0.28 eV (51%) in RPBE.", "In 97 random steps of this kind, searched with one potential, a second search with twice the tries found a path more than 0.1 eV lower, or one with no barrier, in 16, where barriers averaged 0.9 eV. Three slower ones hadn't ended, and neither search can find a mechanism that wasn't among its routes.", "On our structures, mostly of non-metals, VASP's single points repeated 133 of r²SCAN+rVV10's barriers to 0.008 eV on average (1% of their mean size), and 159 reaction energies to 0.012 eV (1%). A finer k-mesh moved such values by under 0.01 eV on average (under 1%), and by 0.17 eV at most.", "Energies are electronic ones, extrapolated to no smearing, with no zero-point, thermal or entropy terms and no spin–orbit coupling. They hold for this slab and coverage, and the slab's size wasn't varied for this case."], "doubts": ["Some of these results are doubtful; see the notes after them."], "reacting_bonds": {"site_and_mechanism": "through a ring of four atoms", "bonds_to_form": ["Ta112–C119", "Al117–Cl114"], "bonds_to_break": ["C119–Al117"], "bonds_free_to_break_or_stay": ["Ta112–Cl114"]}, "outcome": "One saddle was found on the path. The path's largest rise is from the path's end to the products apart.", "values": [{"quantity": "barrier", "definition": "The energy of the saddle less that of the adsorbed complex. The path itself starts 0.33 eV above the latter, and no barrier between those two was calculated.", "eV": {"r²SCAN+rVV10": 0.42, "HSE06-D3(BJ)": 0.36, "rev-vdW-DF2": 0.38, "RPBE": 0.06, "ωB97M-V on a cluster": null}, "agreement": "The slab's 3 methods with dispersion span 0.06 eV, or 14% of r²SCAN+rVV10's value.", "zero_point_term_to_add_eV": {"r²SCAN+rVV10": -0.02}}, {"quantity": "saddle's energy from the gas", "definition": "The energy of the saddle less that of the reactants apart. It's negative where the saddle lies below the gas's level.", "eV": {"r²SCAN+rVV10": -0.92, "HSE06-D3(BJ)": -1.04, "rev-vdW-DF2": -0.77, "RPBE": 0.18, "ωB97M-V on a cluster": -0.99}, "agreement": "The slab's 3 methods with dispersion agree on the sign, and span 0.27 eV, or 29% of r²SCAN+rVV10's value. RPBE, without dispersion, has the opposite sign to r²SCAN+rVV10."}, {"quantity": "reverse barrier", "definition": "The energy of the saddle less that of the path's end.", "eV": {"r²SCAN+rVV10": 0.84, "HSE06-D3(BJ)": 0.82, "rev-vdW-DF2": 0.75, "RPBE": 0.65, "ωB97M-V on a cluster": 0.89}, "agreement": "The slab's 3 methods with dispersion span 0.09 eV, or 11% of r²SCAN+rVV10's value.", "zero_point_term_to_add_eV": {"r²SCAN+rVV10": 0.0}}, {"quantity": "largest rise", "definition": "Each method's own largest rise from one state to a later one, between the reactants and the products, among the states that it calculated. In r²SCAN+rVV10 it's from the path's end to the products apart.", "eV": {"r²SCAN+rVV10": 1.46, "HSE06-D3(BJ)": 1.42, "rev-vdW-DF2": 1.24, "RPBE": 0.18, "ωB97M-V on a cluster": 1.48}, "agreement": "The slab's 3 methods with dispersion span 0.22 eV, or 15% of r²SCAN+rVV10's value."}, {"quantity": "adsorption energy", "definition": "The energy of the adsorbed complex less that of the reactants apart. It's negative where the gas binds, before it reacts. Only places near the reacting sites were searched.", "eV": {"r²SCAN+rVV10": -1.34, "HSE06-D3(BJ)": -1.4, "rev-vdW-DF2": -1.15, "RPBE": 0.12, "ωB97M-V on a cluster": null}, "agreement": "The slab's 3 methods with dispersion agree on the sign, and span 0.25 eV, or 19% of r²SCAN+rVV10's value. RPBE, without dispersion, has the opposite sign to r²SCAN+rVV10."}, {"quantity": "reaction energy", "definition": "The energy of the products apart less that of the reactants apart. It's negative where the step releases energy. The surface after was relaxed from this path's end, and may not be in its lowest form.", "eV": {"r²SCAN+rVV10": -0.3, "HSE06-D3(BJ)": -0.45, "rev-vdW-DF2": -0.28, "RPBE": -0.62, "ωB97M-V on a cluster": -0.39}, "agreement": "The slab's 3 methods with dispersion agree on the sign, and span 0.17 eV, or 57% of r²SCAN+rVV10's value. RPBE, without dispersion, has the same sign as r²SCAN+rVV10."}, {"quantity": "reaction energy to the lowest product found", "definition": "The same equation's energy, to the lowest product of a separate search over sites and conformers, which a learned potential proposed and DFT relaxed. No path to that product was calculated. This case's series take this value. Its route or site, before it relaxed: through a ring of four atoms. In it Ta112 is bonded to O98, C119, Cl114, Cl116, Cl113 and O104; C119 is bonded to H123, H124, C118 and Ta112. It's the lower of the two in r²SCAN+rVV10, but in RPBE the product of the plain reaction energy lies lower.", "eV": {"r²SCAN+rVV10": -0.52, "HSE06-D3(BJ)": -0.56, "rev-vdW-DF2": -0.44, "RPBE": -0.44}, "agreement": "The slab's 3 methods with dispersion agree on the sign, and span 0.12 eV, or 23% of r²SCAN+rVV10's value. RPBE, without dispersion, has the same sign as r²SCAN+rVV10."}, {"quantity": "reaction energy before anything leaves", "definition": "The energy of the path's end less that of the reactants apart.", "eV": {"r²SCAN+rVV10": -1.76, "HSE06-D3(BJ)": -1.87, "rev-vdW-DF2": -1.52, "RPBE": -0.46, "ωB97M-V on a cluster": -1.87}, "agreement": "The slab's 3 methods with dispersion agree on the sign, and span 0.35 eV, or 20% of r²SCAN+rVV10's value. RPBE, without dispersion, has the same sign as r²SCAN+rVV10."}, {"quantity": "desorption energy of what leaves", "definition": "The energy of the products apart less that of the path's end. It includes the surface's relaxation afterwards, and no barrier to it was searched for.", "eV": {"r²SCAN+rVV10": 1.46, "HSE06-D3(BJ)": 1.42, "rev-vdW-DF2": 1.24, "RPBE": -0.15, "ωB97M-V on a cluster": 1.48}, "agreement": "The slab's 3 methods with dispersion agree on the sign, and span 0.22 eV, or 15% of r²SCAN+rVV10's value. RPBE, without dispersion, has the opposite sign to r²SCAN+rVV10."}], "rate_constants": {"about": "log₁₀ of rates in s⁻¹ over one saddle at one site, by harmonic transition-state theory. Each takes its method's energies, and r²SCAN+rVV10's quantum vibrations of the atoms that the zero-point terms cover, with those under 50 cm⁻¹ raised to that. The spread is that of the methods with dispersion. It isn't the whole error, since tunnelling, other paths, anharmonic motion and the other atoms' entropy are left out. None is given where a barrier is too low for the theory, or from a molecule that the method binds by under 3kT. They haven't been checked against measurements, and aren't rates of growth or etching.", "tables": [{"of": "From the adsorbed complex over the saddle. The molecule can desorb instead, so this doesn't rank gases by how readily they react. The products lie above this saddle, so the whole step can be far slower.", "rates": [{"celsius": 100, "log10_per_second": {"r²SCAN+rVV10": 6.9, "HSE06-D3(BJ)": 7.6, "rev-vdW-DF2": 7.4, "RPBE": null}, "spread_in_decades": 0.7}, {"celsius": 200, "log10_per_second": {"r²SCAN+rVV10": 8.0, "HSE06-D3(BJ)": 8.6, "rev-vdW-DF2": 8.4, "RPBE": null}, "spread_in_decades": 0.6}, {"celsius": 300, "log10_per_second": {"r²SCAN+rVV10": 8.8, "HSE06-D3(BJ)": 9.3, "rev-vdW-DF2": 9.1, "RPBE": null}, "spread_in_decades": 0.5}, {"celsius": 400, "log10_per_second": {"r²SCAN+rVV10": 9.3, "HSE06-D3(BJ)": 9.7, "rev-vdW-DF2": 9.6, "RPBE": null}, "spread_in_decades": 0.4}]}, {"of": "Backwards from the path's end over the saddle. The molecule can desorb instead, so this doesn't rank gases by how readily they react.", "rates": [{"celsius": 100, "log10_per_second": {"r²SCAN+rVV10": 0.8, "HSE06-D3(BJ)": 1.0, "rev-vdW-DF2": 1.9, "RPBE": null, "ωB97M-V on a cluster": 0.2}, "spread_in_decades": 1.7}, {"celsius": 200, "log10_per_second": {"r²SCAN+rVV10": 3.2, "HSE06-D3(BJ)": 3.3, "rev-vdW-DF2": 4.1, "RPBE": null, "ωB97M-V on a cluster": 2.7}, "spread_in_decades": 1.4}, {"celsius": 300, "log10_per_second": {"r²SCAN+rVV10": 4.7, "HSE06-D3(BJ)": 4.8, "rev-vdW-DF2": 5.5, "RPBE": null, "ωB97M-V on a cluster": 4.3}, "spread_in_decades": 1.2}, {"celsius": 400, "log10_per_second": {"r²SCAN+rVV10": 5.8, "HSE06-D3(BJ)": 5.9, "rev-vdW-DF2": 6.4, "RPBE": null, "ωB97M-V on a cluster": 5.5}, "spread_in_decades": 0.9}]}]}, "notes": ["ωB97M-V on a cluster gave no energy for the adsorbed complex. Its cluster would reach round the periodic cell."], "states": {"about": "All of these are r²SCAN+rVV10's, unless a key names another method. An atom's number is its place in the cell, and a bonded neighbour is any atom within about 1.3 times the sum of the covalent radii, which at a saddle can be a mere contact. Energies count from the surface before the step, with any arriving gas far away. An imaginary wavenumber is from DFT's curvature along a direction that the optimiser's model gave, so its size is a lower limit. Stiff vibrations are the harmonic ones above 1300 cm⁻¹, of the atoms around the reacting bonds alone. A slab's gap and edges are those of the whole thin slab at its k-points, surface states and underside included, so they aren't the material's own. Where a molecule has no bound empty level, its LUMO is a state of its box. The dipole is the whole cell's, and is positive where its positive end is on top.", "in_order": [{"state": "the surface before the step", "is": "a minimum", "lengths_Å": {"Ta112–Cl114": 2.37}, "bonded_neighbours_Å": {"Ta112": "O98 1.90, O104 2.34, Cl113 2.26, Cl116 2.33, Cl115 2.36, Cl114 2.37", "Cl114": "Ta112 2.37"}, "bader_charges_e": {"Ta112": 2.75, "Cl114": -0.59}, "gap_eV": {"r²SCAN+rVV10": 3.36, "HSE06-D3(BJ)": 4.29}, "band_edges_from_the_vacuum_eV": {"r²SCAN+rVV10": {"highest_filled": -7.96, "lowest_empty": -4.6}, "HSE06-D3(BJ)": {"highest_filled": -8.59, "lowest_empty": -4.3}}, "dipole_e_Å": -0.39}, {"state": "the arriving gas", "is": "a molecule of AlC₆H₁₅", "lengths_Å": {"C119–Al117": 1.96}, "stiff_vibrations_per_cm": [1431, 2985, 3006], "bonded_neighbours_Å": {"Al117": "C126 1.96, C133 1.96, C119 1.96", "C119": "H124 1.10, H123 1.10, C118 1.53, Al117 1.96"}, "bader_charges_e": {"Al117": 2.32, "C119": -0.7}, "homo_lumo_gap_eV": {"r²SCAN+rVV10": 5.07, "HSE06-D3(BJ)": 5.74}}, {"state": "the adsorbed complex", "is": "a minimum off the path, the lowest that was found with the gas whole, which may lie at another site", "energy_eV": -1.34, "lengths_Å": {"C119–Al117": 1.99, "Al117–O106": 2.01, "Al117–Si83": 3.36}, "stiff_vibrations_per_cm": [1440, 2998, 3033], "bonded_neighbours_Å": {"Si83": "O87 1.60, O77 1.61, O59 1.61, O106 1.66", "O106": "H110 0.98, Si83 1.66, Al117 2.01", "Al117": "C126 1.98, C119 1.99, C133 2.00, O106 2.01", "C119": "H124 1.10, H123 1.10, C118 1.54, Al117 1.99"}, "bader_charges_e": {"Si83": 3.36, "O106": -1.52, "Al117": 2.39, "C119": -0.64, "sum over the atoms from the gas": 0.05}, "gap_eV": {"r²SCAN+rVV10": 1.03, "HSE06-D3(BJ)": 1.93}, "dipole_e_Å": -0.47, "other_bonds_since_the_reactants": "O106–Al117 formed"}, {"state": "the path's start", "is": "a minimum", "energy_eV": -1.01, "lengths_Å": {"Ta112–C119": 2.43, "Al117–Cl114": 2.28, "C119–Al117": 2.16, "Ta112–Cl114": 2.49}, "other_bonds_since_the_reactants": "Ta112–H123 formed, and O104–Ta112 parted"}, {"state": "the saddle", "is": "a saddle", "energy_eV": -0.92, "lengths_Å": {"Ta112–C119": 2.3, "Al117–Cl114": 2.24, "C119–Al117": 2.39, "Ta112–Cl114": 2.57}, "angles_deg": {"Al117–C119–Ta112": 92, "Cl114–Ta112–C119": 83, "C119–Al117–Cl114": 89, "Ta112–Cl114–Al117": 89}, "imaginary_wavenumber_per_cm": 41, "stiff_vibrations_per_cm": [1412, 2863, 2910], "bonded_neighbours_Å": {"Ta112": "O98 1.88, C119 2.30, Cl113 2.31, Cl116 2.34, Cl115 2.35, Cl114 2.57", "Cl114": "Al117 2.24, Ta112 2.57", "Al117": "C133 1.95, C126 1.96, C119 2.39, Cl114 2.24", "C119": "H124 1.11, H123 1.11, C118 1.53, Ta112 2.30, Al117 2.39"}, "bader_charges_e": {"Ta112": 2.67, "Cl114": -0.75, "Al117": 2.36, "C119": -0.58}, "gap_eV": {"r²SCAN+rVV10": 1.93, "HSE06-D3(BJ)": 2.84}, "dipole_e_Å": 0.32, "other_bonds_since_the_reactants": "O104–Ta112 parted"}, {"state": "the path's end", "is": "a minimum", "energy_eV": -1.76, "lengths_Å": {"Ta112–C119": 2.16, "Al117–Cl114": 2.29, "C119–Al117": 3.9, "Ta112–Cl114": 2.73}, "stiff_vibrations_per_cm": [1397, 2826, 3055], "bonded_neighbours_Å": {"Ta112": "O98 1.91, C119 2.16, Cl113 2.32, Cl115 2.35, Cl116 2.35, Cl114 2.73", "Cl114": "Al117 2.29, Ta112 2.73", "Al117": "O107 1.95, C133 1.95, C126 1.95, Cl114 2.29", "C119": "H124 1.09, H123 1.12, C118 1.52, Ta112 2.16"}, "bader_charges_e": {"Ta112": 2.63, "Cl114": -0.78, "Al117": 2.4, "C119": -0.39}, "gap_eV": {"r²SCAN+rVV10": 2.23, "HSE06-D3(BJ)": 3.17}, "dipole_e_Å": -0.1, "other_bonds_since_the_reactants": "O107–Al117 formed, and O104–Ta112 parted"}, {"state": "the surface after the step", "is": "a minimum", "lengths_Å": {"Ta112–C119": 2.15}, "stiff_vibrations_per_cm": [1401, 2961, 3067], "bonded_neighbours_Å": {"Ta112": "O98 1.83, C119 2.15, Cl113 2.31, Cl116 2.34, Cl115 2.36", "C119": "H124 1.09, H123 1.10, C118 1.53, Ta112 2.15"}, "bader_charges_e": {"Ta112": 2.6, "C119": -0.42}, "gap_eV": {"r²SCAN+rVV10": 3.28, "HSE06-D3(BJ)": 4.2}, "band_edges_from_the_vacuum_eV": {"r²SCAN+rVV10": {"highest_filled": -7.26, "lowest_empty": -3.98}, "HSE06-D3(BJ)": {"highest_filled": -7.86, "lowest_empty": -3.66}}, "dipole_e_Å": -0.01, "other_bonds_since_the_reactants": "O104–Ta112 parted"}, {"state": "the leaving gas", "is": "a molecule of AlC₄H₁₀Cl", "lengths_Å": {"Al117–Cl114": 2.11}, "bonded_neighbours_Å": {"Cl114": "Al117 2.11", "Al117": "C126 1.95, C133 1.95, Cl114 2.11"}, "bader_charges_e": {"Cl114": -0.84, "Al117": 2.34}, "homo_lumo_gap_eV": {"r²SCAN+rVV10": 5.25, "HSE06-D3(BJ)": 5.93}}]}, "structures": {"about": "Positions in Å of the reacting groups and the atoms that hold them, with the vacuum along +z. The slab is periodic in its plane, so two bonded atoms may be printed a cell apart. The minima and saddles are r²SCAN+rVV10's.", "the path's start": "O98 1.26 11.09 13.85; O107 -0.48 5.33 14.31; Ta112 1.08 10.84 15.68; Cl113 -0.73 12.22 16.03; Cl114 -0.44 9.00 14.97; Cl115 2.57 12.62 16.19; Cl116 2.80 9.28 15.90; Al117 -0.39 8.44 17.18; C118 -0.23 10.78 19.03; C119 0.68 10.14 17.98; H120 -0.92 10.05 19.46; H121 0.37 11.18 19.86; H122 -0.82 11.59 18.62; H123 1.50 10.88 17.80; H124 1.29 9.36 18.45; C125 -3.13 9.70 17.31; C126 -2.28 8.49 17.70; H127 -3.06 9.90 16.24; H128 -4.19 9.54 17.53; H129 -2.83 10.60 17.83; H130 -2.38 8.28 18.78; H131 -2.68 7.59 17.21; C132 1.67 6.79 18.60; C133 0.70 6.83 17.42; H134 2.48 7.52 18.48; H135 1.18 7.01 19.55; H136 2.15 5.82 18.71; H137 -0.02 6.00 17.51; H138 1.24 6.61 16.49", "the saddle": "O98 1.22 11.06 13.88; O107 -0.51 5.39 14.33; Ta112 1.13 10.75 15.73; Cl113 -0.79 11.94 16.16; Cl114 -0.36 8.84 14.87; Cl115 2.47 12.58 16.35; Cl116 3.02 9.36 15.68; Al117 0.22 7.65 16.68; C118 -0.27 10.09 18.72; C119 0.84 9.70 17.74; H120 -1.26 9.77 18.38; H121 -0.10 9.65 19.71; H122 -0.31 11.18 18.84; H123 1.72 10.35 17.92; H124 1.33 8.76 18.08; C125 -2.72 7.66 17.15; C126 -1.38 7.15 17.68; H127 -2.89 7.35 16.12; H128 -3.57 7.30 17.75; H129 -2.77 8.75 17.14; H130 -1.26 7.40 18.74; H131 -1.38 6.05 17.65; C132 2.70 6.43 17.75; C133 1.75 6.44 16.54; H134 3.25 7.37 17.84; H135 2.17 6.28 18.69; H136 3.45 5.64 17.67; H137 1.28 5.46 16.44; H138 2.31 6.59 15.62", "the path's end": "O98 1.28 10.98 13.92; O107 -0.51 5.55 14.34; Ta112 1.24 10.87 15.82; Cl113 -0.71 12.13 15.93; Cl114 -0.15 8.66 15.02; Cl115 2.55 12.74 16.35; Cl116 3.14 9.50 15.99; Al117 0.36 6.55 15.77; C118 -0.83 9.86 18.21; C119 0.58 9.95 17.67; H120 -1.44 9.23 17.57; H121 -0.84 9.43 19.21; H122 -1.31 10.84 18.26; H123 1.17 10.71 18.24; H124 1.11 9.01 17.82; C125 -2.34 6.27 16.90; C126 -0.85 6.18 17.26; H127 -2.65 5.46 16.23; H128 -2.99 6.19 17.78; H129 -2.59 7.21 16.40; H130 -0.63 6.88 18.07; H131 -0.63 5.19 17.68; C132 2.96 5.95 17.01; C133 2.25 6.08 15.65; H134 2.98 6.89 17.55; H135 2.46 5.22 17.66; H136 4.00 5.62 16.90; H137 2.30 5.12 15.12; H138 2.80 6.79 15.02"}, "notes_on_the_results": {"doubts": ["Another proposed path, which might be lower, came to nothing in DFT. The path has a hump, at which no saddle was found."]}, "run_times": ["search for the lowest product with the learned potential PET-MAD and D3(BJ), 2 runs (118 to 138 atoms): 297 to 758 s each on 16 vCPUs (AMD EPYC, Intel Xeon).", "first guesses at the step's saddles with the learned potential PET-MAD and D3(BJ), 2 runs (118 to 138 atoms): 343 to 660 s each on 16 vCPUs (AMD EPYC).", "relaxations with a learned potential, and not DFT, 3 runs (116 to 138 atoms): 34 to 46 s each on one shared H100.", "checks of the proposed structures with the learned potential PET-MAD and D3(BJ), 3 runs (118 to 138 atoms): 45 to 851 s each on 8 vCPUs (AMD EPYC, Intel Xeon).", "r²SCAN+rVV10 relaxation in our DFT code, with the learned potential PET-MAD choosing the steps, 16 runs (112 to 138 atoms): 32 to 202 s each on 16 vCPUs (AMD EPYC, Intel Xeon).", "r²SCAN+rVV10 single point in our DFT code, with a search for lower electronic states, 19 runs (112 to 138 atoms): 43 to 413 s each on 16 vCPUs (AMD EPYC, AMD EPYC 9755, AMD EPYC 9R45, Intel Xeon).", "r²SCAN+rVV10 relaxation of a molecule in our DFT code, with the learned potential PET-MAD choosing the steps, 3 runs (6 to 22 atoms): 15 to 64 s each on 8 vCPUs (AMD EPYC, Intel Xeon).", "r²SCAN+rVV10 single point of a molecule in our DFT code, with a search for lower electronic states, 3 runs (6 to 22 atoms): 27 to 58 s each on 8 vCPUs (AMD EPYC, AMD EPYC 9755).", "search for the step's paths with the learned potential PET-MAD and D3(BJ) (138 atoms): 13,103 s on 16 vCPUs (AMD EPYC).", "searches for saddles and their ends with a learned potential, and not DFT, 3 runs (138 atoms): 58 to 632 s each on one shared H100.", "turning groups about their bonds, with no energies: 3 s on 4 vCPUs (AMD EPYC).", "r²SCAN+rVV10 search for saddles and their ends in our DFT code, with the learned potential PET-MAD choosing the steps (138 atoms): 16,664 s on 16 vCPUs (Intel Xeon).", "rev-vdW-DF2 single point in our DFT code, with a search for lower electronic states, 2 runs (116 to 122 atoms): 69 to 132 s each on 16 vCPUs (Intel Xeon).", "RPBE single point in our DFT code, with a search for lower electronic states, 2 runs (116 to 122 atoms): 54 to 71 s each on 16 vCPUs (Intel Xeon).", "HSE06-D3(BJ) single point in our DFT code, with a search for lower electronic states, 2 runs (116 to 122 atoms): 14 s each on one H100.", "ωB97M-V single point in our DFT code, with a search for lower electronic states (122 atoms): 39 s on one H100.", "rev-vdW-DF2 single point of a molecule in our DFT code, with a search for lower electronic states, 2 runs (16 to 22 atoms): 24 to 93 s each on 8 vCPUs (AMD EPYC, Intel Xeon).", "RPBE single point of a molecule in our DFT code, with a search for lower electronic states, 2 runs (16 to 22 atoms): 16 to 67 s each on 8 vCPUs (AMD EPYC, Intel Xeon).", "HSE06-D3(BJ) single point of a molecule in our DFT code, with a search for lower electronic states (22 atoms): 9 s on one H200.", "HSE06-D3(BJ) single point of a molecule in our DFT code, with a search for lower electronic states (16 atoms): 74 s on 8 vCPUs (AMD EPYC 9755).", "rev-vdW-DF2 single points on 4 structures in our DFT code, with a search for lower electronic states (138 atoms): 415 s on 16 vCPUs (Intel Xeon).", "RPBE single points on 4 structures in our DFT code, with a search for lower electronic states (138 atoms): 244 s on 16 vCPUs (AMD EPYC 9755).", "HSE06-D3(BJ) single points on 4 structures in our DFT code, with a search for lower electronic states (138 atoms): 72 s on one H100.", "r²SCAN+rVV10 force constants by finite differences in our DFT code, 5 runs (116 to 138 atoms): 511 to 2,205 s each on 16 vCPUs (AMD EPYC, AMD EPYC 9755, Intel Xeon).", "r²SCAN+rVV10 force constants by finite differences in our DFT code, 2 runs (16 to 22 atoms): 238 to 582 s each on 8 vCPUs (AMD EPYC 9755, Intel Xeon).", "single points of a molecule or a capped cluster in HSE06-D3(BJ), ωB97M-V, r²SCAN+rVV10, in a triple-zeta basis, in our DFT code, 4 runs (16 to 31 atoms): 12 to 64 s each on 8 vCPUs (AMD EPYC, AMD EPYC 9755, Intel Xeon).", "single points of a molecule or a capped cluster in HSE06-D3(BJ), ωB97M-V, r²SCAN+rVV10, in a triple-zeta basis, in our DFT code, 2 runs (47 atoms): 97 to 134 s each on 16 vCPUs (Intel Xeon)."]}